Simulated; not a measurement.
{"formula": "VMoB2", "space_group": "Pmc2_1", "property": "electric field gradients and quadrupole couplings", "method": {"name": "r²SCAN", "program": "dft", "known_error": "In our tests on 74 crystals, 83 quadrupole couplings of various elements lay typically 10% from the measured ones, and within 25% four times in five, though small ones can be far off."}, "notes": ["The gradients are for atoms at rest. Vzz is the tensor's principal value of largest size. A coupling is the size of eQVzz/h, for the isotope's tabulated quadrupole moment Q (Stone, IAEA, INDC(NDS)-0833, 2021). A site's number counts its element's sites in the structure's order."], "caution": "Some of these results are doubtful; see the notes after them.", "structure": {"cell": {"a": 3.035, "b": 4.417, "c": 5.774}, "sites": [["V", "2a", 0, 0.1289, 0], ["Mo", "2b", 0.5, 0.3693, 0.3492], ["B", "2a", 0, 0.3441, 0.6438], ["B", "2b", 0.5, 0.1354, 0.7119]], "relaxed_in": "r²SCAN", "starting_structure": "a calculated one from the Alexandria database"}, "values": {"sites": {"V": {"Vzz_1e21_V_per_m2": 0.63, "asymmetry": 0.29, "isotope": "51V", "quadrupole_coupling_size_MHz": 0.793, "highest_NQR_line_MHz": 0.169}, "Mo": {"Vzz_1e21_V_per_m2": 2.27, "asymmetry": 0.43, "isotope": "95Mo", "quadrupole_coupling_size_MHz": 1.21, "highest_NQR_line_MHz": 0.351}, "B1": {"Vzz_1e21_V_per_m2": -0.2, "asymmetry": 0.42, "Vzz_axis": "at 88° to its shortest bond (to B)", "isotope": "11B", "quadrupole_coupling_size_MHz": 0.195, "highest_NQR_line_MHz": 0.1}, "B2": {"Vzz_1e21_V_per_m2": -0.09, "asymmetry": 0.8, "Vzz_axis": "at 90° to its shortest bond (to B)", "isotope": "11B", "quadrupole_coupling_size_MHz": 0.09, "highest_NQR_line_MHz": 0.05}}}, "ground_state": {"method": "r²SCAN", "program": "dft", "energy_above_hull_meV_per_atom": 17, "magnetic_order": "none"}, "notes_on_the_results": {"notes": ["By Löwdin's projections, B1's p orbital along the axis of Vzz holds 0.94 electrons, and the two across it 0.87 each on average; B2's p orbital along the axis of Vzz holds 0.93 electrons, and the two across it 0.88 each on average. These counts move charge from anions to cations, so they compare only between sites with like neighbours, and to about 0.03 electron. In our tests an imbalance of under 0.2 electron followed the gradient poorly.", "At V and Mo, a coarser mesh of k-points may change the gradient by up to a quarter, or by 0.04 × 10²¹ V/m² where it is small.", "Where the asymmetry is near 1, Vzz's sign and axis say little.", "The remaining notes are on the crystal's structure and ground state.", "The crystal lies 17 meV per atom above another structure of this formula, one built by analogy with a form of TaMoB₂, in space group Amm2."]}, "run_times": {"this_property": ["r²SCAN single point with electric field gradients, 2 runs (8 atoms): 13 s (2,400 k-points) and 23 s (4,940 k-points) on 16 vCPUs (AMD EPYC).", "r²SCAN single point (8 atoms, 1,056 k-points): 27 s on 4 vCPUs (AMD EPYC).", "Together these used 11 vCPU-minutes."]}}